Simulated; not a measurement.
{"formula": "Fe2CoRhP2", "space_group": "Pmc2_1", "property": "magnetocrystalline anisotropy and orbital moments", "method": {"name": "r²SCAN with spin–orbit coupling, in the projected form, by second variation, summed by tetrahedra, without the spins' canting", "program": "dft", "known_error": "On 20 ferromagnetic metals in our tests, given their measured structures and orders, it had the measured easy direction for 16 and the anisotropy constant within a factor of two for 10, but another order can reverse its sign. r²SCAN has no unique form for spins that can tilt. On 60 random magnets with small cells, in the DFT code but with smearing, older PAW data and coarser k-meshes, the spin–orbit part in its multicollinear form, which we trust less, differed from the projected form's by a median of 21%, and had the other sign for 6."}, "notes": ["The anisotropy field is 2K/M, the magnetic hardness is √(K/μ₀M²), and the bound on the energy product is for a coercivity as large as that field.", "The anisotropy is for 0 K, and includes the dipolar energy. We haven't tested the orbital moments against measurements.", "An element's sites are numbered as they come in the structure.", "The remaining notes are on the crystal's structure and ground state.", "r²SCAN puts the magnetic metals Cr, Fe and Co too low in energy beside many of their compounds, so one that has been made can seem unstable, most of all where that element is among its competing phases.", "r²SCAN can give a metal moments that are too large, or that the real one lacks, and can choose the wrong order."], "structure": {"cell": {"a": 3.558, "b": 6.527, "c": 5.878}, "sites": [["Fe", "2a", 0, 0.0787, 0], ["Fe", "2b", 0.5, 0.1791, 0.3302], ["Co", "2a", 0, 0.3189, 0.6103], ["Rh", "2b", 0.5, 0.4066, 0.9421], ["P", "2a", 0, 0.3655, 0.236], ["P", "2b", 0.5, 0.1279, 0.6982]], "relaxed_in": "r²SCAN", "starting_structure": "a calculated one from the Open Quantum Materials Database"}, "values": {"anisotropy_constant_MJ_per_m3": 0.26, "anisotropy_energy_meV_per_magnetic_atom": 0.055, "easy_axis": "b", "hard_axis": "a", "direction_is_clear_of_the_k_point_error": true, "anisotropy_field_T": 0.98, "magnetic_hardness_parameter": 0.87, "bound_on_the_energy_product_kJ_per_m3": 85, "spin_magnetisation_T": 0.65, "orbital_moments_μB": {"spins along b": {"Fe1": 0.044, "Fe2": 0.014, "Co": 0.014, "Rh": 0.006}, "spins along c": {"Fe1": 0.046, "Fe2": 0.017, "Co": 0.011, "Rh": 0.007}}}, "ground_state": {"method": "r²SCAN", "program": "dft", "energy_above_hull_meV_per_atom": 44, "magnetic_order": "ferromagnetic"}, "notes_on_the_results": {"notes": ["Spin–orbit coupling is added to the collinear state by second variation. In r²SCAN the spin moments within atomic spheres are Fe1 2.55, Fe2 0.92, Co 0.46, Rh 0.13, P1 −0.04, P2 −0.04 μB. The magnetic atoms are taken to be those of Fe1 and Fe2.", "The easiest direction is b. Spins along c cost 0.055 meV per magnetic atom more, and along a, the hardest, 0.081. The barrier between the first two is K = 0.256 MJ/m³, to within about 0.038 from the k-points and how they are summed.", "In meV per magnetic atom, the energy along c less that along b is made of +0.054 from spin–orbit coupling in second variation with smearing, +0.016 from removing the smearing and −0.016 from the dipolar fields between the atoms (without a sample's shape). Half the change in each element's spin–orbit energy is Fe −0.011, Co +0.016, Rh +0.053, P −0.001. That splits what two elements cause together equally between them, and would add up to the first part if second order were exact.", "Orbital moments are means over a site's atoms, projected on orthogonalised (Löwdin) atomic orbitals, in second variation, and positive where parallel to the atom's spin.", "The dipolar part is summed over the spin density of the run without spin–orbit coupling. It leaves out each atom's field on itself, taking an atom to be all the points that lie nearest to it. With touching spheres as the atoms, it would be −0.015 meV per magnetic atom, in place of −0.016.", "In its projected form, r²SCAN sees the spin density only along the direction that is being tested, so a tilt of the spins away from that direction has no exchange field. Symmetry lets the spins cant when they lie along some of these directions. The projected form leaves out the energy of that canting, which can exceed the whole anisotropy, and reverse its sign.", "The finest k-mesh has 10,206 points. The directions' energies are summed on it by tetrahedra, which have no smearing but converge more slowly with the k-mesh. The density, the spin and orbital moments and the elements' shares have a Gaussian smearing of 0.1 eV. The PAW data and the cutoff, of 561 eV, are the defaults of the DFT code."]}, "run_times": {"this_property": ["r²SCAN single point (12 atoms, 378 k-points, spin-polarised): 2.2 min on 8 vCPUs (Intel Xeon).", "NumPy and SciPy, dipolar sum over the spin density: 9 s on 8 vCPUs (Intel Xeon).", "r²SCAN single point with force-theorem magnetic anisotropy, continued from the converged state, 2 runs (12 atoms, 378 k-points, spin-polarised): 28 min (3,024-point k-mesh for the non-self-consistent bands) and 29 min (10,206-point k-mesh for the non-self-consistent bands) on 8 vCPUs (Intel Xeon).", "Together these used 7.9 vCPU-hours."]}}